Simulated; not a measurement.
{"formula": "Ba2MgPt2Sn3", "space_group": "Cm", "property": "Bader charges", "method": {"name": "r²SCAN, with Bader's analysis of the density", "program": "our DFT code", "known_error": "In our tests on over 100 crystals, our DFT code's and VASP's mean charges of an element differed by 0.01 e in the median, and by about 0.3 e at most, in perchlorates, where our DFT code's match a calculation with all the electrons."}, "notes": ["Sites are numbered by element in the order of the structure's list, and are given only where an element's atoms differ by 0.05 e or more.", "A Bader charge is not an oxidation state: in a salt it's usually smaller, and in an alloy it also counts how the atoms share the space.", "Our own script averages the atoms' charges, and gives any maximum of the density on a bond between two like atoms of a non-metal or metalloid to those atoms.", "Electrons between the atoms, as in an electride, count as an atom's unless the density has a maximum there.", "The values leave out spin–orbit coupling."], "structure": {"cell": {"a": 12.565, "b": 4.465, "c": 7.736, "beta": 90.05}, "sites": [["Ba", "2a", 0, 0, 0], ["Ba", "2a", 0.1053, 0, 0.5029], ["Mg", "2a", 0.3665, 0, 0.3083], ["Pt", "2a", 0.2757, 0, 0.9926], ["Pt", "2a", 0.834, 0, 0.5011], ["Sn", "2a", 0.3922, 0, 0.689], ["Sn", "2a", 0.7174, 0, 0.8039], ["Sn", "2a", 0.7187, 0, 0.1952]], "relaxed_in": "r²SCAN", "starting_structure": "a calculated one from the Open Quantum Materials Database"}, "values": {"mean_charges_e": {"Ba": 1.22, "Mg": 1.39, "Pt": -1.77, "Sn": -0.1}, "charges_of_unlike_sites_e": {"Pt1": -1.65, "Pt2": -1.88, "Sn1": -0.08, "Sn2": 0.07, "Sn3": -0.29}, "mean_basin_volumes_Å3": {"Ba": 28.8, "Mg": 9.9, "Pt": 31.3, "Sn": 29.0}}, "ground_state": {"method": "r²SCAN", "program": "our DFT code", "energy_above_hull_meV_per_atom": 44, "magnetic_order": "none"}, "run_times": {"this_property": ["Our DFT code, r²SCAN single point with Bader charges (8 atoms, 384 k-points): 21 s on 16 vCPUs (AMD EPYC)."]}}